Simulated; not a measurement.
{"formula": "Mo2Co3Rh3", "space_group": "Amm2", "property": "plasma frequency and Fermi velocity", "method": {"name": "r²SCAN", "program": "The DFT code and BoltzTraP2 26.3.1", "known_error": "In our tests on 28 metals, its plasma frequencies missed the measured ones by 13% in the median and were mostly too high, most of all in the magnets Fe and FeSn, at 1.7 and 2.6 times the measured."}, "notes": ["BoltzTraP2 interpolated the bands from 2924 irreducible k-points. The sums over the Fermi surface are at 300 K, without spin–orbit coupling. The plasma frequency is Drude's, unscreened. All electrons are taken to have one mean free path λ, which isn't calculated. Correlations that make electrons heavier are left out.", "These are the figures of the magnetic order that is given, and can change much with that order.", "The remaining notes are on the crystal's structure and ground state.", "r²SCAN puts the magnetic metals Cr, Fe and Co too low in energy beside many of their compounds, so one that has been made can seem unstable, most of all where that element is among its competing phases.", "r²SCAN can give a metal moments that are too large, or that the real one lacks, and can choose the wrong order."], "structure": {"cell": {"a": 4.268, "b": 5.334, "c": 9.124}, "sites": [["Mo", "2a", 0, 0, 0], ["Mo", "2b", 0.5, 0, 0.3356], ["Co", "2a", 0, 0, 0.4964], ["Co", "4e", 0.5, 0.2444, 0.5787], ["Rh", "2b", 0.5, 0, 0.8317], ["Rh", "4d", 0, 0.2485, 0.7416]], "relaxed_in": "r²SCAN", "starting_structure": "a calculated one from the Open Quantum Materials Database"}, "values": {"plasma_frequency_eV": 2.52, "rms_fermi_velocity_1e5_m_per_s": 2.03, "resistivity_times_mean_free_path_1e-16_ohm_m2": 19.7, "lowest_plasma_frequency_eV": 2.23, "highest_plasma_frequency_eV": 2.96, "resistivity_times_mean_free_path_along_best_axis_1e-16_ohm_m2": 13.7, "resistivity_times_mean_free_path_along_worst_axis_1e-16_ohm_m2": 26.3}, "ground_state": {"method": "r²SCAN", "program": "dft", "energy_above_hull_meV_per_atom": 85, "magnetic_order": "antiferromagnetic"}, "notes_on_the_results": {"notes": ["The plasma frequency is 2.96 eV along b, 2.31 along c and 2.23 along a, with a root mean square of 2.52. On their own k-mesh, these sums have 0.76 states per eV and atom at the Fermi level.", "The resistivity times λ is 13.7 × 10⁻¹⁶ Ω m² along b, 24.3 along a and 26.3 along c, with a harmonic mean of 19.7."]}, "run_times": {"this_property": ["r²SCAN single point with band energies, 21 runs (16 atoms, 432 k-points, spin-polarised): from 52 s (bands at 325 k-points) to 4.7 min (bands at 320 k-points) on 16 vCPUs, summing to 58 min.", "BoltzTraP2, band interpolation and Boltzmann transport, 5 runs (16 atoms): from 4 s (24 bands, 75 irreducible k-points) to 71 s (26 bands, 2,924 irreducible k-points) on 4 vCPUs (AMD EPYC), summing to 1.7 min.", "Together these used 16 vCPU-hours."]}}